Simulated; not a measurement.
{"formula": "La2PtSi2", "space_group": "C2/m", "property": "relaxed structure and formation energy", "method": {"name": "r²SCAN", "program": "dft", "known_error": "On alloys and other crystals with few anions or none in our tests, it missed measured formation enthalpies by 0.05 eV per atom and volumes by 1.5% on average. Its competing phases and elements may have used any of our builds. Put on one zero, their energies agreed within 0.13 meV per atom in nine of ten, but about one magnetic run in fifty ended in another state."}, "notes": ["A learned potential took the relaxation's first steps, and DFT finished it. No distortion of lower symmetry was looked for, except any that an order of spins or orbitals brings, so the crystal may be unstable against one.", "The values with spin–orbit coupling rest on a further run, with no atom moved. All the others leave it out.", "The hull is built from a list of measured and predicted phases of these elements, in the same method. Most of those were relaxed by a learned potential and then loosely by DFT, which in a few left the potential's cell as it was.", "In our tests the cohesive energies of 22 transition metals missed by 0.4 eV per atom on average, and a compound carries its elements' errors in proportion.", "The states at the Fermi level are averaged over about 0.1 eV.", "A label such as La1 counts that element's sites, in the structure's order.", "The formation energy is relative to double hcp La, fcc Pt and diamond Si.", "Our list of phases has no other structure of this formula, so none was compared."], "structure": {"cell": {"a": 11.228, "b": 4.33, "c": 11.03, "beta": 117.74}, "sites": [["La", "4i", 0.108, 0, 0.4028], ["La", "4i", 0.287, 0, 0.8567], ["Pt", "4i", 0.4523, 0, 0.1898], ["Si", "4i", 0.0365, 0, 0.9138], ["Si", "4i", 0.3984, 0, 0.3881]], "relaxed_in": "r²SCAN", "before_relaxation": {"source": "a calculated one from the Alexandria database", "space_group": "C2/m", "cell": {"a": 11.197, "b": 4.332, "c": 11.036, "beta": 118.03}, "sites": [["La", "4i", 0.1085, 0, 0.4036], ["La", "4i", 0.2871, 0, 0.8553], ["Pt", "4i", 0.4505, 0, 0.1892], ["Si", "4i", 0.037, 0, 0.9146], ["Si", "4i", 0.3971, 0, 0.3881]]}}, "values": {"formation_energy_eV_per_atom": -1.064, "energy_above_hull_meV_per_atom": 16, "cohesive_energy_eV_per_atom": 5.64, "band_gap_eV": 0.0, "states_at_fermi_level_per_eV_per_atom": 0.44, "unenhanced_sommerfeld_coefficient_mJ_per_K2_per_mol_of_atoms": 1.04, "density_g_per_cm3": 7.4, "volume_Å3_per_atom": 23.73, "magnetic_order": "none", "formation_energy_with_spin_orbit_eV_per_atom": -1.061, "band_gap_with_spin_orbit_eV": 0.0, "states_at_fermi_level_with_spin_orbit_per_eV_per_atom": 0.44, "dimensions_of_bonding": 3, "is_polar": false, "nearest_neighbours_Å": {"Si–Si": 2.4, "Pt–Si": 2.48, "La–Pt": 3.07, "La–Si": 3.09}, "neighbours": {"La1": "2 Pt at 3.07 Å, 6 Si at 3.09 to 3.34 Å and 4 La (2 at 3.62, 1 at 3.91 and 1 at 4.01 Å)", "La2": "7 Si at 3.16 to 3.36 Å, 4 Pt (1 at 3.20, 1 at 3.26 and 2 at 3.30 Å) and 1 La at 4.01 Å", "Pt": "3 Si (2 at 2.48 and 1 at 2.53 Å) and 6 La at 3.07 to 3.30 Å", "Si1": "1 Si at 2.40 Å, 2 Pt at 2.48 Å and 6 La at 3.09 to 3.36 Å", "Si2": "1 Si at 2.46 Å, 1 Pt at 2.53 Å (Si–Si–Pt 113°) and 7 La at 3.15 to 3.34 Å"}, "lowest_mixture_of_other_formulas": [{"formula": "La2PtSi3", "space_group": "P6/mmm", "share_of_atoms": 0.667, "formation_energy_eV_per_atom": -1.102, "structure_is_from": "our own calculations"}, {"formula": "LaPt", "space_group": "Cmcm", "share_of_atoms": 0.178, "formation_energy_eV_per_atom": -1.273, "structure_is_from": "the Materials Project"}, {"formula": "La4Si3", "space_group": "I-43d", "share_of_atoms": 0.156, "formation_energy_eV_per_atom": -0.762, "structure_is_by_analogy": true}], "energy_above_that_mixture_meV_per_atom": 16}, "notes_on_the_results": {"notes": ["The relaxed crystal is itself among the listed phases, one from Alexandria.", "No lower state came from starting with parallel or opposed spins."]}, "run_times": {"relaxation_and_ground_state": ["The learned potential PET-MAD, first guess at the structure, which DFT may not use (10 atoms): 14 s on 4 vCPUs (AMD EPYC).", "r²SCAN single point, 3 runs (10 atoms): from 12 s (128 k-points, light settings) to 41 s (48 k-points, spin-polarised) on 4 vCPUs (AMD EPYC), summing to 68 s.", "r²SCAN single point, 9 runs: from 9 s (10 atoms, 128 k-points, spin-polarised, light settings) to 25 s (20 atoms, 96 k-points, spin-polarised, light settings) on 16 vCPUs (AMD EPYC), summing to 1.9 min.", "r²SCAN relaxation (10 atoms, 200 k-points, 7 steps): 20 s on 16 vCPUs (AMD EPYC).", "r²SCAN single point with band energies (10 atoms, 240 k-points, bands at 278 k-points): 23 s on 16 vCPUs (AMD EPYC).", "r²SCAN single point with density of states (10 atoms, 100 k-points, 800-point k-mesh for the density of states): 14 s on 16 vCPUs (AMD EPYC).", "r²SCAN+SOC single point with density of states (10 atoms, 100 k-points, 800-point k-mesh for the density of states): 45 s on 16 vCPUs (AMD EPYC).", "Together these used 64 vCPU-minutes."]}}